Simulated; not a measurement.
{"fragment": "AlH(CH3)Cl", "formula": "AlCH4Cl", "face": "θ-CuAl₂(001)", "about": "Part of a network of reactions for the thermal atomic layer deposition of CuAl2 on itself. The slab was cut from the crystal at rev-vdW-DF2's lattice (a = 6.044, c = 4.870 Å), and is 7.1 Å thick, with its lowest 55% of atoms held and Al outermost. In rev-vdW-DF2 it had the lowest surface energy of 29 endings of 9 low-index faces that aren't polar, each in its smallest cell, at chemical potentials midway between those of the film's equilibria with its two neighbouring solids. In rev-vdW-DF2's tests of this slab with Cl, CO and an adatom, a finer k-mesh than the energies' moved an energy of adsorption by up to 0.07 eV (5.8%), a wider cell (where the site was the same) by 0.02 eV (1.8%), and more held layers by 0.10 eV (8.0%), where the percentages are of those energies' mean size. The film is taken to be this form of the crystal, though it may grow in another, or be amorphous.", "method": "Plane-wave PAW DFT. rev-vdW-DF2 made the structures and vibrations, from starts that learned potentials proposed, and r²SCAN+rVV10, optB88-vdW and RPBE are single points on those structures. optB88-vdW is close kin to rev-vdW-DF2, so their agreement shows little, and RPBE has no dispersion, so it binds large fragments too weakly. A star marks what is adsorbed. Each fragment is alone in its cell on a clean face, where a film that grows is crowded and rough. Energies are electronic, with no zero-point energy unless they say so. The slab is Al64Cu24, with its lowest 48 atoms held, in a cell of 1.46 nm² by 25 Å, with a dipole correction. Its k-mesh is 3×3 for structures and 3×3 for energies, which are extrapolated from a Gaussian smearing of 0.2 eV. Each energy had a search for lower electronic states. rev-vdW-DF2's also tested for a magnet, and the other methods have spin only where it found one. Free molecules and solids were relaxed in rev-vdW-DF2 too, in cells and meshes of their own, and each method has one cutoff for them and the slab. Atoms count as bonded within 1.22 times the sum of their covalent radii plus 0.1 Å, and hollows of different stacking aren't told apart. Wavenumbers are with the slab held still, so by the reduced mass the stretch of a bond to one of its atoms is too low, by up to about half where that atom is much the lighter.", "search": "The learned potential PET-MAD relaxed 112 starts, which were made by docking it at random sites. It then tried 64 changes to the lowest. Another learned potential relaxed 144 more starts. DFT relaxed 5 of the proposed structures.", "known_errors": ["Against 9 binding energies of H, O and small molecules on Ru, Rh and Ir, derived from measurements, the mean absolute error was 0.33 eV (29% of the mean size) in rev-vdW-DF2, 0.49 (43%) in r²SCAN+rVV10, 0.33 (29%) in optB88-vdW and 0.29 (25%) in RPBE. In rev-vdW-DF2, all of them were too strong. RPBE's error is mostly that of NH₃ and two alkanes, which it binds too weakly or not at all. In rev-vdW-DF2, 7 differences between them of over 0.2 eV (0.61 on average) were 25% off, and 100% had the right sign. So rev-vdW-DF2 missed our pass mark (0.2 eV and 25%, with differences under 50% off and 85% right in sign). Trends between faces are barely tested. No measured case had a halogen, a precursor or a large ligand, or was on Mo or a compound.", "In all 26 whole reactions that were checked against tabulated enthalpies (of metal halides, carbonyls and RuO₄), all four methods put the way from the gaseous precursor to the film too far uphill, by a mean 1.6 to 1.9 eV a molecule (47% to 57% of the mean size). Their spread doesn't show this error, and how it's shared among the steps is unknown.", "A random 75 early fragments were searched again, about three times as hard and from another seed. In rev-vdW-DF2 that found a state over 0.1 eV lower (3% of a mean formation energy) in 6 of them, by at most 0.8 eV. The larger ones among them had had about 50 to 65 starts on PET-MAD, where later ones have 112."], "first_starts_that_became_something_else_on_PET-MAD": {"AlHCl* + CH3*": 3, "AlH(CH3)* + Cl*": 2}, "adsorption_energy_eV": {"reaction": "AlH(CH3)Cl(g) → AlH(CH3)Cl*", "rev-vdW-DF2": -1.75, "r²SCAN+rVV10": -1.95, "optB88-vdW": -1.78, "RPBE": -1.18, "range": "0.77 eV, 46% of their mean size (0.20 eV without RPBE)", "signs": "agree"}, "formation_energy_eV": {"reaction": "Al(solid) + CH4(g) + HCl(g) → AlH(CH3)Cl* + 0.5 H2(g)", "rev-vdW-DF2": -1.77, "r²SCAN+rVV10": -1.89, "optB88-vdW": -2.02, "RPBE": -1.17, "range": "0.85 eV, 50% of their mean size (0.25 eV without RPBE)", "signs": "agree"}, "desorption": {"about": "Whole, by detailed balance with an ideal gas, assuming that every collision sticks with no barrier, on 15 sites a nm². It may react sooner. The adsorbate's atoms vibrate harmonically on a rigid slab, with imaginary modes and those under 50 cm⁻¹ raised to that, which understates the entropy of what is loosely bound.", "°C": [200, 300, 400], "rev-vdW-DF2_zero_point_change_on_adsorbing_eV": 0.04, "free_energy_of_adsorption_at_10_Pa_eV": {"rev-vdW-DF2": [-0.4, -0.14, 0.13], "r²SCAN+rVV10": [-0.6, -0.34, -0.07], "optB88-vdW": [-0.43, -0.17, 0.1], "RPBE": [0.16, 0.43, 0.69]}, "log10_rate_constant_per_s": {"rev-vdW-DF2": [-0.3, 2.7, 4.8], "r²SCAN+rVV10": [-2.5, 1.0, 3.3], "optB88-vdW": [-0.7, 2.5, 4.6], "RPBE": [5.7, 7.7, 9.1], "range": [8.2, 6.7, 5.8], "range_without_RPBE": [2.2, 1.7, 1.5]}}, "in_rev-vdW-DF2": {"bonded": "Al to 2 Al; Cl to 1 Al; H to 1 Al", "bonds_to_the_slab_Å": {"Al1–Al(s)": [2.62, 2.72], "Cl6–Al(s)": [2.46], "H7–Al(s)": [1.75]}, "own_bonds_Å": {"Al1–C2": 1.96, "C2–H3": 1.1, "C2–H4": 1.1, "C2–H5": 1.1, "Al1–Cl6": 2.28, "Al1–H7": 1.75}, "bader_charge_e": "not given, as its basins were doubtful", "work_function_eV": {"clean": 4.06, "with_it": 4.1}, "largest_move_of_a_slab_atom_Å": 0.34, "wavenumbers_cm-1": "59 70 75 97 108 153 164 220 334 577 627 648 661 1171 1195 1322 1397 1400 2934 3012 3017", "poses_and_their_eV_above_it_on_the_structures_mesh": [["Al to 2 Al; Cl to 1 Al; H to 1 Al", 0.0], ["Al to 3 Al; Cl to 1 Al; H to 1 Al", 0.04], ["Al to 4 Al and 1 Cu; Cl to 1 Al; H to 1 Al", 0.08], ["Al to 3 Al; Cl to 1 Al; H to 1 Al", 0.09], ["Al to 4 Al and 1 Cu; Cl to 1 Al; H to 1 Al", 0.15]], "structure_Å": "Al1 0.00 0.00 2.26; C2 0.97 0.47 3.90; H3 1.61 -0.36 4.22; H4 0.28 0.71 4.72; H5 1.61 1.35 3.72; Cl6 -1.61 -1.58 2.58; H7 -1.11 1.29 1.86; Al(s) 0.98 -0.78 -0.04; Al(s) -1.09 1.26 0.11; Al(s) -2.02 -1.97 0.19"}, "run_times": ["a search for a fragment's poses with the learned potential PET-MAD (95 atoms): 606 s on 16 vCPUs (AMD EPYC).", "relaxations with a learned potential, and not DFT (95 atoms): 25 s on one shared H100.", "rev-vdW-DF2 relaxation of a slab, 6 runs (88 to 95 atoms): 45 to 398 s each on 16 vCPUs (AMD EPYC).", "rev-vdW-DF2 single point on a slab, with a search for lower electronic states, 4 runs (88 to 95 atoms): 29 to 410 s each on 16 vCPUs (AMD EPYC).", "r²SCAN+rVV10 single point on a slab, with a search for lower electronic states, 2 runs (88 to 95 atoms): 112 to 175 s each on 16 vCPUs (AMD EPYC).", "optB88-vdW single point on a slab, with a search for lower electronic states, 2 runs (88 to 95 atoms): 32 to 67 s each on 16 vCPUs (AMD EPYC).", "RPBE single point on a slab, with a search for lower electronic states, 2 runs (88 to 95 atoms): 34 to 55 s each on 16 vCPUs (AMD EPYC).", "rev-vdW-DF2 force constants of an adsorbate by finite differences in the DFT code, 2 runs (95 atoms): 678 to 887 s each on 16 vCPUs (AMD EPYC)."]}